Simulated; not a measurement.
{"formula": "SrCu2O2", "space_group": "I4_1/amd", "property": "thermal expansion", "method": {"name": "the quasi-harmonic approximation to first order (Grüneisen's relation), by finite displacements in r²SCAN", "program": "The DFT code for the forces and stresses, with our own scripts for the phonons and their sums", "known_error": "In our test of r²SCAN on 31 insulators without moments, mostly simple and all bonded in three dimensions, the mean coefficient near 300 K was typically 9% from the measured one, and nine in ten were within 20%, while the seven whose axes were compared, all uniaxial, were typically 1 × 10⁻⁶/K off along an axis and 4 at worst, which a crystal that expands more may exceed."}, "notes": ["The phonons are frozen waves at 3 special wavevectors, in supercells of up to 40 atoms, with the crystal pulled and pushed by up to 0.8%.", "The modes and the stiffness are kept as at 0 K, so above 300 K a real crystal's coefficient usually rises further than these do.", "The listed modes are at the volume of 0 K, and their Grüneisen parameters are for pressure from all sides. A single mode's is less sure than a group's, above all at a low frequency.", "Left out are defects, melting and other changes of phase, and any anharmonicity beyond the modes' shift with strain.", "A mean coefficient is over the directions, and at one temperature unless a range is named. The bulk moduli are Reuss's bound. Those at 0 and 300 K are the static lattice's at those temperatures' volumes, so they have only the softening that comes from swelling. The modes are grouped by frequency, and their Grüneisen parameters are weighted by heat capacity. Those, the thermal pressures and any compliances are at the volume of 0 K with zero-point motion, and the mean coefficient is the thermal pressure over three times the modulus there.", "Wavevectors q are in the reciprocal axes of the conventional cell.", "The remaining notes are on the crystal's structure and ground state.", "r²SCAN binds monovalent Cu in oxides too weakly against divalent Cu and the metal, by about 0.1 eV for each Cu atom in our test against measurement. So it makes Cu₂O unstable against CuO and Cu, though the real one is stable.", "r²SCAN puts Cu's and Ag's filled d levels too high, so such a compound's gap is typically 0.8 to 1.5 eV too narrow, and can close."], "caution": "Some of these results are doubtful; see the notes after them.", "values": {"mean_linear_expansion_at_300_K_1e-6_per_K": 14.0, "expansion_by_axis_at_300_K_1e-6_per_K": {"a": 29, "b": 29, "c": -16.9}, "thermal_pressure_by_axis_at_300_K_MPa_per_K": {"a": 3.1, "b": 3.1, "c": 0.86}, "compliances_at_0_K_per_TPa": {"S11 + S12": 10.6, "S13": -3.8, "S33": 7.56}, "mean_linear_expansion_by_temperature_1e-6_per_K": {"100 K": 9.6, "200 K": 12.9, "300 K": 14.0, "400 K": 14.5, "500 K": 14.7, "700 K": null, "1000 K": null, "1300 K": null}, "mean_linear_expansion_from_300_to_1000_K_1e-6_per_K": null, "fully_quasi_harmonic_expansion_at_300_K_1e-6_per_K": null, "mean_gruneisen_parameter_at_300_K": 1.28, "mean_frequency_by_third_of_the_modes_cm-1": {"lowest": 85, "middle": 159, "highest": 501}, "gruneisen_parameter_by_third_of_the_modes": {"lowest": 1.1, "middle": 1.8, "highest": 0.8}, "part_of_mean_expansion_by_third_of_the_modes_1e-6_per_K": {"lowest": 4.7, "middle": 7.2, "highest": 2.1}, "thermal_pressure_at_300_K_MPa_per_K": 3.1, "zero_point_swelling_percent_of_volume": 0.62, "volume_at_300_K_Å3_per_atom": 14.82, "density_at_300_K_g_per_cm3": 5.53, "static_bulk_modulus_GPa": 76, "bulk_modulus_at_0_K_GPa": 74, "bulk_modulus_at_300_K_GPa": 71, "heat_capacity_at_constant_pressure_at_300_K_J_per_K_mol_atoms": 21.7, "specific_heat_at_300_K_J_per_g_K": 0.439, "calculated_wavevectors": [{"at": "q = (1/4, 1/4, 1/2)", "percent_of_zone": 50.0, "modes_as_cm-1_and_gruneisen_parameter": [[58, 0.5], [60, 1.4], [65, 1.1], [72, -0.8], [75, -0.2], [96, 1.0], [98, 2.1], [102, 1.1], [109, 1.8], [114, 2.5], [116, 4.2], [126, 1.5], [133, 2.0], [140, 2.7], [146, 0.7], [155, 1.0], [180, 2.05], [185, 2.57], [200, 0.68], [208, 1.28], [251, 1.36], [264, 1.7], [516, 0.29], [526, 0.09], [532, 0.64], [540, 0.69], [588, 0.45], [591, 0.74], [592, 0.33], [615, 0.67]]}, {"at": "q = (1/4, 1/4, 0)", "percent_of_zone": 25.0, "modes_as_cm-1_and_gruneisen_parameter": [[44, 0.1], [52, 2.5], [72, -0.9], [73, 1.0], [74, -0.8], [85, 2.0], [106, 1.3], [109, 4.2], [115, 3.6], [116, 2.4], [116, 0.8], [119, 1.0], [132, 0.4], [136, 2.7], [145, 1.5], [181, 1.34], [181, 1.27], [182, 1.78], [200, 1.99], [208, 0.99], [244, 1.33], [273, 1.82], [513, 0.04], [525, 0.82], [529, 0.03], [540, 0.83], [587, 0.35], [587, 0.78], [601, 0.8], [612, 0.24]]}, {"at": "q = (1/4, 1/4, 1)", "percent_of_zone": 25.0, "modes_as_cm-1_and_gruneisen_parameter": [[69, -0.2], [69, -0.2], [73, 1.3], [73, 1.3], [80, 0.6], [80, 0.6], [93, 1.5], [93, 1.5], [103, 0.4], [103, 0.4], [121, 3.7], [121, 3.7], [134, 3.0], [134, 3.0], [165, 0.9], [165, 0.9], [180, 2.34], [180, 2.34], [196, 1.04], [196, 1.04], [258, 1.46], [258, 1.46], [516, 0.35], [516, 0.35], [542, 0.55], [542, 0.55], [587, 0.28], [587, 0.28], [605, 0.8], [605, 0.8]]}]}, "measured": ["Measured: density 5.54 g/cm³ (single crystal, X-ray density, X-ray diffraction).", "Measured: density 5.51 g/cm³ (single crystal, direct density measurement)."], "structure": {"origin_choice": 2, "cell": {"a": 5.459, "c": 9.795}, "sites": [["Sr", "4a", 0, 0.75, 0.125], ["Cu", "8d", 0, 0, 0.5], ["O", "8e", 0, 0.25, 0.1251]], "relaxed_in": "r²SCAN", "starting_structure": "a calculated one from the Materials Project"}, "ground_state": {"method": "r²SCAN", "program": "dft", "energy_above_hull_meV_per_atom": 29, "magnetic_order": "none"}, "notes_on_the_results": {"notes": ["As a check, a set that samples the zone more coarsely (2 special wavevectors, in supercells of up to 40 atoms) gives a mean coefficient of 13.9 × 10⁻⁶/K and a mean Grüneisen parameter of 1.28, both at 300 K. Along an axis the two sets' coefficients differ by up to 0.6 × 10⁻⁶/K. Both sets were chosen by the learned potentials PET-OMAD and PET-MAD, which give 12.7 and 14.7 × 10⁻⁶/K for the mean coefficient at 300 K, on structures that the potentials relaxed and DFT didn't.", "By 700 K its length along an axis has changed by over 1.7%, beyond which this first-order theory isn't trusted. At face value, and if the crystal stays solid, its mean coefficients in 10⁻⁶/K are 15.0 at 700 K, 15.1 at 1000 K, 15.2 at 1300 K and an average of 14.8 from 300 to 1000 K, none of which is counted as a result.", "The full quasi-harmonic approximation, which lets the crystal soften as it swells, gives 16.1 × 10⁻⁶/K, which differs by over 15%, and so isn't counted as a result. In our test on alkali halides it was 30 to 60% above measurement in PBEsol, and 10 to 25% in r²SCAN, while the first-order value was within 10% in both. Here the full approximation takes each frequency as a straight line in the strain. In our test on seven cubic crystals, a fifth to a third of its rise over the first-order value came from that simplification.", "In the coarser set of wavevectors, the Grüneisen parameters of the groups of modes differ by up to 0.25, and their mean frequencies by up to 1%.", "Modes with a negative Grüneisen parameter cancel 3% of what the rest adds to the mean coefficient. In the coarser set that share is 2%.", "In DFT the crystal has no imaginary mode at the wavevectors that were calculated for these numbers, near the volume that zero-point motion gives it. It is stable throughout the zone in the learned potentials PET-OMAD, PET-MAD and PET-OMat, on structures that the potentials relaxed and DFT didn't.", "A separate calculation of its harmonic spectrum, by frozen waves, found no imaginary mode at its own wavevectors."]}, "run_times": {"this_property": ["The learned potential PET-OMAD, relaxation, and quasi-harmonic phonons in supercells (10-atom unit cell): 39 s on 4 vCPUs (Intel Xeon).", "The learned potential PET-MAD, relaxation, and quasi-harmonic phonons in supercells (10-atom unit cell): 44 s on 4 vCPUs (Intel Xeon).", "The learned potential PET-OMat, relaxation, and quasi-harmonic phonons in supercells (10-atom unit cell): 65 s on 4 vCPUs (AMD EPYC).", "r²SCAN single point, 12 runs (10 atoms, 144 k-points): 7 to 10 s each on 4 vCPUs (AMD EPYC), summing to 1.8 min.", "r²SCAN single point, 68 runs (40 atoms): from 34 s (40 k-points) to 62 s (48 k-points) on 16 vCPUs (AMD EPYC), summing to 52 min.", "Together these used 14 vCPU-hours."]}}